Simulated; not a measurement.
{"formula": "LaZr2Si4", "space_group": "Immm", "property": "plasma frequency and Fermi velocity", "method": {"name": "r²SCAN", "program": "The DFT code and BoltzTraP2 26.3.1", "known_error": "In our tests on 28 metals, its plasma frequencies missed the measured ones by 13% in the median and were mostly too high, most of all in the magnets Fe and FeSn, at 1.7 and 2.6 times the measured."}, "notes": ["BoltzTraP2 interpolated the bands from 1734 irreducible k-points. The sums over the Fermi surface are at 300 K, without spin–orbit coupling. The plasma frequency is Drude's, unscreened. All electrons are taken to have one mean free path λ, which isn't calculated. Correlations that make electrons heavier are left out."], "structure": {"cell": {"a": 3.916, "b": 4.055, "c": 16.944}, "sites": [["La", "2a", 0, 0, 0], ["Zr", "4j", 0.5, 0, 0.1857], ["Si", "4i", 0, 0, 0.4281], ["Si", "4j", 0.5, 0, 0.3447]], "relaxed_in": "r²SCAN", "starting_structure": "a calculated one from the Alexandria database"}, "values": {"plasma_frequency_eV": 3.68, "rms_fermi_velocity_1e5_m_per_s": 5.07, "resistivity_times_mean_free_path_1e-16_ohm_m2": 19.8, "lowest_plasma_frequency_eV": 3.31, "highest_plasma_frequency_eV": 4.2, "resistivity_times_mean_free_path_along_best_axis_1e-16_ohm_m2": 15.9, "resistivity_times_mean_free_path_along_worst_axis_1e-16_ohm_m2": 24.6}, "ground_state": {"method": "r²SCAN", "program": "dft", "energy_above_hull_meV_per_atom": 98, "magnetic_order": "none"}, "notes_on_the_results": {"notes": ["The plasma frequency is 4.20 eV along a, 3.46 along b and 3.31 along c, with a root mean square of 3.68. On their own k-mesh, these sums have 0.39 states per eV and atom at the Fermi level.", "The resistivity times λ is 15.9 × 10⁻¹⁶ Ω m² along a, 20.9 along b and 24.6 along c, with a harmonic mean of 19.8."]}, "run_times": {"this_property": ["r²SCAN single point with band energies (7 atoms, 392 k-points, bands at 98 k-points): 19 s on 4 vCPUs (Intel Xeon).", "r²SCAN single point with band energies, 6 runs (7 atoms, 392 k-points): from 8 s (bands at 282 k-points) to 20 s (bands at 627 k-points) on 16 vCPUs, summing to 74 s.", "BoltzTraP2, band interpolation and Boltzmann transport, 4 runs (7 atoms, 4 bands): from 6 s (98 irreducible k-points) to 15 s (1,734 irreducible k-points) on 4 vCPUs, summing to 35 s.", "Together these used 23 vCPU-minutes."]}}